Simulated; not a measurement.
{"formula": "Pd8AuAl2", "space_group": "C2/m", "property": "Bader charges", "method": {"name": "r²SCAN, with Bader's analysis of the density", "program": "our DFT code", "known_error": "In our tests on over 100 crystals, our DFT code's and VASP's mean charges of an element differed by 0.01 e in the median, and by about 0.3 e at most, in perchlorates, where our DFT code's match a calculation with all the electrons."}, "notes": ["Sites are numbered by element in the order of the structure's list, and are given only where an element's atoms differ by 0.05 e or more.", "A Bader charge is not an oxidation state: in a salt it's usually smaller, and in an alloy it also counts how the atoms share the space.", "Our own script averages the atoms' charges, and gives any maximum of the density on a bond between two like atoms of a non-metal or metalloid to those atoms.", "Electrons between the atoms, as in an electride, count as an atom's unless the density has a maximum there.", "The values leave out spin–orbit coupling."], "structure": {"cell": {"a": 13.714, "b": 4.018, "c": 6.298, "beta": 109.33}, "sites": [["Pd", "4i", 0.1061, 0, 0.4702], ["Pd", "4i", 0.1802, 0, 0.9256], ["Pd", "4i", 0.3459, 0, 0.7799], ["Pd", "4i", 0.4556, 0, 0.2739], ["Au", "2a", 0, 0, 0], ["Al", "4i", 0.2805, 0, 0.3422]], "relaxed_in": "r²SCAN", "starting_structure": "a calculated one from the Alexandria database"}, "values": {"mean_charges_e": {"Pd": -0.46, "Au": -0.21, "Al": 1.96}, "charges_of_unlike_sites_e": {"Pd1": -0.56, "Pd2": -0.42, "Pd3": -0.64, "Pd4": -0.24}, "mean_basin_volumes_Å3": {"Pd": 16.8, "Au": 17.8, "Al": 5.9}}, "ground_state": {"method": "r²SCAN", "program": "our DFT code", "energy_above_hull_meV_per_atom": 0, "magnetic_order": "none"}, "run_times": {"this_property": ["Our DFT code, r²SCAN single point with Bader charges (11 atoms, 576 k-points): 19 s on 16 vCPUs (AMD EPYC)."]}}